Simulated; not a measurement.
{"formula": "SrY2Si3O10", "space_group": "P-1", "property": "lattice thermal conductivity", "of": {"temperature_K": 300}, "method": {"name": "the phonons' Boltzmann equation with three-phonon, four-phonon and isotope scattering, and wave-like tunnelling between branches, on forces from r²SCAN", "program": "The DFT code, phono3py 4.13 and FourPhonon 1.3, with our own scripts for the force constants", "known_error": "In our test of r²SCAN near 300 K on 44 crystals that are bonded in three dimensions, it lay typically 13% above single crystals' measured values and 50% above polycrystals', and one in ten was off by a factor of 2."}, "notes": ["The conductivity is a mean over directions, for the perfect lattice as it is at 0 K, whether or not that survives to this temperature.", "The force constants were fitted to the forces in 142 randomly displaced supercells, with Born charges found by perturbation theory with r²SCAN.", "The strongest bonds set the cubic forces' share, which says little of a loosely held atom.", "The carriers' medians are weighted by the heat that each mode carries, and that of the free path needn't be the product of the other two. These medians follow whichever modes still carry the heat, so more scattering can raise them.", "Branches are counted from the lowest at each wavevector.", "The phonons' mesh has 175 wavevectors, and a listed mode's share of the heat is that of all its equivalent wavevectors together. The modes nearest Γ also stand for the longer waves that the mesh misses, so their shares, and those of the lowest frequencies, depend on the mesh.", "Tunnelling between branches is in the conductivity, and is left out of the shares of the heat and of the medians.", "The grains' walls are taken to scatter every phonon. The values by axis within one grain have the bulk crystal's tunnelling.", "An element's sites are numbered in the order in which the structure lists them.", "Wavevectors q are in the reciprocal axes of the conventional cell.", "The remaining notes are on the crystal's structure and ground state.", "The gap in r²SCAN is typically 20 to 30% too narrow, by our tests."], "values": {"conductivity_W_per_m_K": 3.1, "conductivity_by_axis_W_per_m_K": {"a": 3.5, "b": 2.8, "c": 3.0}, "isotopically_pure_conductivity_W_per_m_K": 3.1, "conductivity_in_100_nm_grains_W_per_m_K": 2.4, "conductivity_by_axis_within_one_100_nm_grain_W_per_m_K": {"a": 2.7, "b": 2.3, "c": 2.3}, "frequency_below_which_heat_is_carried_in_100_nm_grains_cm-1": {"50%": 70, "90%": 211}, "percent_of_heat_by_the_lowest_three_branches_in_100_nm_grains": 57, "lattice_thermal_diffusivity_mm2_per_s": 1.4, "isochoric_heat_capacity_MJ_per_m3_K": 2.22, "heat_carriers": {"median_free_path_nm": 19, "median_speed_km_per_s": 2.9, "median_lifetime_ps": 5.9, "percent_of_heat_capacity_that_carries_half_the_heat": 0.84}, "frequency_below_which_heat_is_carried_cm-1": {"50%": 62, "90%": 175}, "percent_of_heat_by_frequency_cm-1": {"0 to 50": 30, "50 to 100": 45, "100 to 150": 12, "150 to 200": 4, "200 to 250": 2, "250 to 300": 1, "300 to 350": 1, "over 350": 4}, "percent_of_heat_by_branch": {"1": 23, "2": 30, "3": 12, "4": 5, "5": 3, "6": 2, "7 to 96": 24}, "modes_that_carry_the_most_heat": [{"branch": 2, "at": "q = (1/7, 0, 0)", "equivalent_wavevectors": 2, "frequency_cm-1": 21, "speed_km_per_s": 3.5, "lifetime_ps": 42, "percent_of_heat": 3.4}, {"branch": 3, "at": "q = (1/7, 0, 0)", "equivalent_wavevectors": 2, "frequency_cm-1": 52, "speed_km_per_s": 6.6, "lifetime_ps": 11, "percent_of_heat": 3.1}, {"branch": 2, "at": "q = (0, 1/5, 1/5)", "equivalent_wavevectors": 2, "frequency_cm-1": 43, "speed_km_per_s": 4.0, "lifetime_ps": 18, "percent_of_heat": 2.7}, {"branch": 2, "at": "q = (0, 0, 1/5)", "equivalent_wavevectors": 2, "frequency_cm-1": 24, "speed_km_per_s": 3.0, "lifetime_ps": 35, "percent_of_heat": 2.3}, {"branch": 2, "at": "q = (0, 1/5, 0)", "equivalent_wavevectors": 2, "frequency_cm-1": 33, "speed_km_per_s": 3.3, "lifetime_ps": 22, "percent_of_heat": 2.2}, {"branch": 1, "at": "q = (0, 0, 1/5)", "equivalent_wavevectors": 2, "frequency_cm-1": 22, "speed_km_per_s": 3.0, "lifetime_ps": 30, "percent_of_heat": 1.9}, {"branch": 3, "at": "q = (0, 0, 1/5)", "equivalent_wavevectors": 2, "frequency_cm-1": 51, "speed_km_per_s": 5.7, "lifetime_ps": 8.3, "percent_of_heat": 1.9}, {"branch": 2, "at": "q = (1/7, 0, 1/5)", "equivalent_wavevectors": 2, "frequency_cm-1": 45, "speed_km_per_s": 4.7, "lifetime_ps": 13, "percent_of_heat": 1.8}], "heat_capacity_weighted_anharmonic_linewidth_percent_of_frequency": 1.9, "cubic_forces_at_classical_thermal_displacements_percent_of_harmonic": 13, "four_phonon_percent_of_heat_carrying_phonons_scattering": 9, "tunnelling_percent_of_conductivity": 14}, "structure": {"cell": {"a": 6.763, "b": 6.901, "c": 9.281, "alpha": 72.31, "beta": 86.39, "gamma": 88.05}, "sites": [["Sr", "2i", 0.0977, 0.4057, 0.3179], ["Y", "2i", 0.3406, 0.237, 0.6903], ["Y", "2i", 0.3609, 0.7458, 0.9927], ["Si", "2i", 0.1651, 0.8583, 0.3319], ["Si", "2i", 0.1726, 0.2272, 0.0412], ["Si", "2i", 0.3791, 0.755, 0.6273], ["O", "2i", 0.0303, 0.2781, 0.618], ["O", "2i", 0.0329, 0.7088, 0.0371], ["O", "2i", 0.1153, 0.0855, 0.2195], ["O", "2i", 0.2397, 0.8859, 0.4883], ["O", "2i", 0.2698, 0.5445, 0.7169], ["O", "2i", 0.3184, 0.3994, 0.0656], ["O", "2i", 0.3226, 0.1029, 0.9546], ["O", "2i", 0.3308, 0.7427, 0.2506], ["O", "2i", 0.3862, 0.8945, 0.7404], ["O", "2i", 0.4116, 0.2929, 0.4482]], "relaxed_in": "r²SCAN", "starting_structure": "a measured one from the Crystallography Open Database"}, "ground_state": {"method": "r²SCAN", "program": "dft", "energy_above_hull_meV_per_atom": 0, "magnetic_order": "none"}, "notes_on_the_results": {"notes": ["The conductivity would be 10% higher without four-phonon scattering, and 1% lower in the relaxation-time approximation.", "Our own correction for the longest sound waves, which phono3py's mesh samples poorly, gives 14% of the conductivity.", "Tunnelling isn't calculated again for the mean values without four-phonon scattering, with one isotope of each element and in grains, but is held at 0.43 W/(m K).", "By the fitted force constants, the lowest optical mode at Γ is 59 cm⁻¹, with 51% of its kinetic energy on Y (37% on Y1 and 14% on Y2), 26% on O and 17% on Sr; and the lowest mode of the waves that double the cell, at q = (0, 0, 1/2), is 48 cm⁻¹, moving the atoms mostly along b, with 38% of its kinetic energy on Y (19% on Y1 and 18% on Y2), 27% on O, 23% on Sr and 12% on Si.", "A separate calculation of its harmonic spectrum, by frozen waves, found no imaginary mode at its own wavevectors."]}, "run_times": {"this_property": ["Drawing of randomly displaced supercells: 9 s on 4 vCPUs (AMD EPYC).", "r²SCAN single point, 140 runs: from 10 s (96 atoms, 4 k-points) to 54 s (160 atoms, 4 k-points) on 16 vCPUs (AMD EPYC), summing to 50 min.", "r²SCAN single point, 6 runs (96 atoms, 2 k-points): 25 to 29 s each on 4 vCPUs (AMD EPYC), summing to 2.7 min.", "r²SCAN DFPT permittivity and Born charges with their ground state (32 atoms, 24 k-points, further k-points of its own for the field's response): 33 s on 16 vCPUs (AMD EPYC).", "phono3py and FourPhonon, phonon Boltzmann transport with three-phonon scattering and randomly sampled four-phonon processes, after a fit of force constants to given forces (32 atoms, 175 three-phonon q-points): 36 min on 32 vCPUs (Intel Xeon).", "Together these used 33 vCPU-hours."]}}